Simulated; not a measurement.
{"reaction": "MoCl5(NHMe) → MoCl5 + NHMe", "what": "Loss of NHMe from pentachloro(methylamido)molybdenum as a radical, in the gas", "ligands": {"NHMe": "methylamido"}, "about": "Each species is calculated as one uncharged molecule in vacuum, in its lowest form found, whatever its form in a real solid, liquid or vapour. Molecules are chosen to fill series, and some have never been made.", "series": ["Loss of X from MoCl5X as a radical, in the gas"], "method": {"program": "The DFT code, in Gaussian basis sets, with all electrons and scalar relativity (X2C).", "structures": "Shapes, conformers and spins were searched with the learned potential OrbMol-v2. The lowest few of each spin were then relaxed in PBE0-D3(BJ), which also gave the harmonic vibrations. That used x2c-TZVPPall on C and H, and the energies' basis on other atoms.", "energies": "Single points on those structures, each with a search for lower electronic states, in x2c-TZVPPall (quadruple zeta from K on) with added diffuse functions, and with no counterpoise correction. Open shells are unrestricted, and so is a singlet where that lowers it. Each species has the spin that is lowest in ωB97M-V, which is the main method. ωB97M(2) is a double hybrid. Its second-order term can fail badly for a partly filled d shell, above all in the first row.", "CCSD(T)": "On restricted Hartree–Fock orbitals, in x2c-TZVPPall, plus MP2's change on going to x2c-QZVPPall with added diffuse functions. Hf to Hg instead have cc-pwCVTZ-PP and cc-pwCVQZ-PP, with core potentials. The valence is correlated, with any shells just under it, and the rest is frozen. It isn't extrapolated to a complete basis.", "thermal_terms": "An ideal gas at 1 bar, of rigid rotors with PBE0-D3(BJ)'s unscaled harmonic vibrations. The entropy of modes under about 100 cm⁻¹ is damped by Grimme's formula. Only one conformer counts, so entropies and free energies of floppy molecules are rough. All the methods share these terms, and the spin–orbit shift.", "charges_and_bond_orders": "Intrinsic charges and spin populations come from the DFT code's own form of intrinsic atomic orbitals, and bond orders are Wiberg–Mayer indices in similar orbitals.", "spin_orbit_coupling": "Its shift is that of self-consistent two-component PBE0, in a triple-zeta basis with spin–orbit core potentials on heavy atoms. A light degenerate radical has its first-order lowering instead, and a free F, Cl or Br atom has its hydride's shift plus that lowering (an atom's from the DFT code's built-in PBE atom)."}, "check_against_measurements": "This reaction counts as unchecked, as the check had too few cases like it. On 30 measured transition metals' bond enthalpies (nearly all to F, Cl or methyl, and none of them to Zr or Hf), ωB97M-V is off by a mean of 18 kJ/mol (4.8%), and passes the marks that were set beforehand.", "check_of_the_search": "Of 139 random reactions that were searched again, with 2.5 times the effort and other random starts, 0 of 263 species and 2 of 32 saddles came out over 4 kJ/mol lower. The largest fall in a barrier was 41 kJ/mol (13%). The reaction enthalpies moved by a mean of 0.1 kJ/mol (0.04%). That leaves out 1 whose repeat hadn't ended.", "doubts": ["Some of these results are doubtful; see the notes after them."], "products_less_reactants": {"enthalpy_at_298_K_kJ_per_mol": {"ωB97M-V": 119.1, "PBE0-D3(BJ)": 138.4, "r²SCAN-D4": 158.6, "ωB97M(2)": 166.8, "CCSD(T)": 162.7}, "agreement": "The 5 values agree on its sign. They span 48 kJ/mol, or 40% of ωB97M-V's.", "its_parts_kJ_per_mol": {"ωB97M-V electronic energy": 132.0, "spin–orbit shift": -1.7, "PBE0-D3(BJ) zero-point energy": -14.0, "heating to 298 K": 2.8}, "PBE0-D3(BJ)_entropy_at_298_K_J_per_mol_K": 173, "ωB97M-V_Gibbs_energy_at_1_bar_kJ_per_mol": {"298 K": 68, "500 K": 32, "700 K": -3}, "D3(BJ)_dispersion's_part_of_PBE0's_value_kJ_per_mol": 18.8}, "the_broken_bond_in_PBE0-D3(BJ)": {"ligand": "NHMe", "distances_Å": {"Mo–N": 1.932}, "bond_order": 1.15, "relaxed_force_constant_N_per_m": 299, "ligand's_intrinsic_charge_e": 0.06, "ligand's_Bader_charge_e": -0.11, "electronic_energy_to_part_the_unrelaxed_fragments_kJ_per_mol": 242, "their_relaxation_afterwards_kJ_per_mol": {"the rest": -85, "the ligand": -5}}, "ceilings_on_the_rate": {"method": "A rough ceiling, as no path was searched: the equilibrium constant, times the rate at which the two products would rejoin if every collision of hard spheres 5 Å across did so, and at most kT/h. A barrier to rejoining, a change of spin or the need to line up makes the real rate lower, perhaps by powers of ten. It's the forward rate alone, in the high-pressure limit, so a small molecule at a reactor's pressure can be far slower, and a surface far faster. The rates aren't checked against measurements, and an error of 10 kJ/mol changes one 8-fold at 300 °C. The methods share their entropies, whose error can be tenfold too, and isn't in the spread.", "200 °C": {"log10_of_the_rate_per_s": {"ωB97M-V": 5.8, "PBE0-D3(BJ)": 3.7, "r²SCAN-D4": 1.5, "ωB97M(2)": 0.5, "CCSD(T)": 1.0}, "spread_across_methods_in_powers_of_ten": 5.3, "in_ωB97M-V": {"set_by": "the products' parting", "ΔH_kJ_per_mol": 118, "log10_of_the_prefactor_of_exp(−ΔH/RT)_per_s": 18.9}}, "300 °C": {"log10_of_the_rate_per_s": {"ωB97M-V": 8.1, "PBE0-D3(BJ)": 6.3, "r²SCAN-D4": 4.5, "ωB97M(2)": 3.7, "CCSD(T)": 4.1}, "spread_across_methods_in_powers_of_ten": 4.4, "in_ωB97M-V": {"set_by": "the products' parting", "ΔH_kJ_per_mol": 117, "log10_of_the_prefactor_of_exp(−ΔH/RT)_per_s": 18.8}}, "400 °C": {"log10_of_the_rate_per_s": {"ωB97M-V": 9.7, "PBE0-D3(BJ)": 8.2, "r²SCAN-D4": 6.6, "ωB97M(2)": 6.0, "CCSD(T)": 6.3}, "spread_across_methods_in_powers_of_ten": 3.7, "in_ωB97M-V": {"set_by": "the products' parting", "ΔH_kJ_per_mol": 116, "log10_of_the_prefactor_of_exp(−ΔH/RT)_per_s": 18.7}}}, "species": [{"species": "MoCl5(NHMe)", "name": "pentachloro(methylamido)molybdenum", "formula": "CH4Cl5MoN", "spin": "singlet", "starts_relaxed": {"by the learned potential": 24, "by DFT, until clearly higher": 2}, "in_PBE0-D3(BJ)": {"bonds_to_the_centre": [{"ligand": "Cl", "count": 2, "distances_Å": {"Mo–Cl": 2.298}, "bond_order": 0.88, "relaxed_force_constant_N_per_m": 200, "ligand's_intrinsic_charge_e": -0.28}, {"ligand": "Cl", "count": 2, "distances_Å": {"Mo–Cl": 2.288}, "bond_order": 0.89, "relaxed_force_constant_N_per_m": 188, "ligand's_intrinsic_charge_e": -0.27}, {"ligand": "Cl", "count": 1, "distances_Å": {"Mo–Cl": 2.329}, "bond_order": 0.81, "relaxed_force_constant_N_per_m": 159, "ligand's_intrinsic_charge_e": -0.32}, {"ligand": "NHMe", "count": 1, "distances_Å": {"Mo–N": 1.932}, "bond_order": 1.15, "relaxed_force_constant_N_per_m": 299, "ligand's_intrinsic_charge_e": 0.06}], "angles_degrees": {"Cl–Mo–Cl": [84, 88, 89, 91, 93, 95, 97, 168, 172], "Cl–Mo–N": [84, 87, 101, 171]}, "centre's_charge_e": {"intrinsic": 1.32, "Bader": 2.33}, "dipole_moment_D": 4.53, "highest_filled_level_eV": -8.25, "orbital_gap_eV": 3.06, "zero_point_energy_kJ_per_mol": 160.2, "entropy_at_298_K_J_per_mol_K": 473, "strongest_harmonic_infrared_bands_[cm⁻¹,km/mol]": [[376, 171], [386, 266], [565, 55], [621, 58], [3561, 53]], "atoms_Å": "Mo 0.000 0.000 0.000; Cl -1.531 0.336 -1.680; Cl -1.285 -1.430 1.241; Cl -0.986 1.888 0.942; Cl 0.787 -1.807 -1.173; Cl 1.630 1.284 -0.944; C 2.112 0.923 2.065; N 1.169 -0.017 1.539; H 2.836 1.206 1.301; H 1.575 1.835 2.363; H 2.621 0.513 2.937; H 0.860 -0.667 2.253"}}, {"species": "MoCl5", "name": "molybdenum pentachloride", "formula": "Cl5Mo", "spin": "doublet", "⟨S²⟩_in_ωB97M-V": 0.757, "starts_relaxed": {"by the learned potential": 16, "by DFT, until clearly higher": 6}, "in_PBE0-D3(BJ)": {"bonds_to_the_centre": [{"ligand": "Cl", "count": 2, "distances_Å": {"Mo–Cl": 2.229}, "bond_order": 1.02, "relaxed_force_constant_N_per_m": 234, "ligand's_intrinsic_charge_e": -0.21}, {"ligand": "Cl", "count": 2, "distances_Å": {"Mo–Cl": 2.291}, "bond_order": 0.89, "relaxed_force_constant_N_per_m": 210, "ligand's_intrinsic_charge_e": -0.31}, {"ligand": "Cl", "count": 1, "distances_Å": {"Mo–Cl": 2.205}, "bond_order": 1.07, "relaxed_force_constant_N_per_m": 226, "ligand's_intrinsic_charge_e": -0.17}], "angles_degrees": {"Cl–Mo–Cl": [89, 93, 119, 121, 174]}, "centre's_charge_e": {"intrinsic": 1.2, "Bader": 2.09}, "centre's_intrinsic_spin_population": 0.89, "dipole_moment_D": 0.82, "highest_filled_level_eV": -7.73, "orbital_gap_eV": 2.44, "zero_point_energy_kJ_per_mol": 17.7, "entropy_at_298_K_J_per_mol_K": 401, "strongest_harmonic_infrared_bands_[cm⁻¹,km/mol]": [[151, 13], [180, 4], [396, 198], [429, 148], [452, 115]], "atoms_Å": "Mo 0.000 0.000 0.000; Cl -1.721 0.029 -1.417; Cl -1.262 -1.284 1.418; Cl 0.102 1.559 1.590; Cl 1.571 -1.539 -0.168; Cl 1.106 1.438 -1.401"}}, {"species": "NHMe", "name": "methylaminyl radical", "formula": "CH4N", "smiles": "C[NH]", "spin": "doublet", "⟨S²⟩_in_ωB97M-V": 0.754}], "notes_on_the_results": {"doubts": ["ωB97M-V's reaction energy is 44 kJ/mol below CCSD(T)'s 176 (both electronic), so the main value is unsure."]}, "run_times": ["search over shapes, conformers and spins, with the learned potential OrbMol-v2, 3 runs (6 to 12 atoms): 15 to 41 s each on 4 vCPUs (AMD EPYC).", "PBE0-D3(BJ) relaxations and vibrations, in the DFT code (12 atoms): 555 s on 8 vCPUs (AMD EPYC).", "single points in four functionals, with PBE0's charges and bond orders, in the DFT code (12 atoms): 312 s on 8 vCPUs (AMD EPYC).", "PBE0-D3(BJ) relaxations and vibrations, in the DFT code, 2 runs (6 atoms): 23 to 1,957 s each on 4 vCPUs (AMD EPYC).", "single points in four functionals, with PBE0's charges and bond orders, in the DFT code, 2 runs (6 atoms): 20 to 144 s each on 4 vCPUs (AMD EPYC).", "PBE0 single points without and with spin–orbit coupling, in the DFT code, 3 runs (6 to 12 atoms): 8 to 94 s each on 4 vCPUs (AMD EPYC).", "CCSD(T) in a triple-zeta basis, and MP2 in a quadruple-zeta one, in the DFT code, 2 runs (6 to 12 atoms): 456 to 484 s each on 16 vCPUs (AMD EPYC).", "CCSD(T) in a triple-zeta basis, and MP2 in a quadruple-zeta one, in the DFT code (6 atoms): 11 s on 4 vCPUs (AMD EPYC).", "PBE0-D3(BJ) single points of the two unrelaxed fragments, in the DFT code (6 atoms): 21 s on 4 vCPUs (AMD EPYC)."]}